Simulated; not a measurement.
{"formula": "NaAlO2", "space_group": "P4_12_12", "property": "lattice thermal conductivity", "of": {"temperature_K": 300}, "method": {"name": "the phonons' Boltzmann equation with three-phonon, four-phonon and isotope scattering, and wave-like tunnelling between branches, on forces from r²SCAN", "program": "The DFT code, phono3py 4.13 and FourPhonon 1.3, with our own scripts for the force constants", "known_error": "In our test of r²SCAN near 300 K on 44 crystals that are bonded in three dimensions, it lay typically 13% above single crystals' measured values and 50% above polycrystals', and one in ten was off by a factor of 2."}, "notes": ["The crystal is taken as perfectly ordered, and any mixing of its elements on one kind of site, as in a solid solution, would usually lower the conductivity, and greatly if their masses differ widely.", "The conductivity is a mean over directions, for the perfect lattice as it is at 0 K, whether or not that survives to this temperature.", "The force constants were fitted to the forces in 86 randomly displaced supercells, with Born charges found by perturbation theory with r²SCAN.", "The strongest bonds set the cubic forces' share, which says little of a loosely held atom.", "The carriers' medians are weighted by the heat that each mode carries, and that of the free path needn't be the product of the other two. These medians follow whichever modes still carry the heat, so more scattering can raise them.", "Branches are counted from the lowest at each wavevector.", "The phonons' mesh has 567 wavevectors, and a listed mode's share of the heat is that of all its equivalent wavevectors together. The modes nearest Γ also stand for the longer waves that the mesh misses, so their shares, and those of the lowest frequencies, depend on the mesh.", "Tunnelling between branches is in the conductivity, and is left out of the shares of the heat and of the medians.", "Wavevectors q are in the reciprocal axes of the conventional cell.", "The remaining notes are on the crystal's structure and ground state.", "The gap in r²SCAN is typically 20 to 30% too narrow, by our tests."], "values": {"conductivity_W_per_m_K": 5.0, "conductivity_by_axis_W_per_m_K": {"a": 4.1, "b": 4.1, "c": 6.7}, "isotopically_pure_conductivity_W_per_m_K": 5.0, "conductivity_in_100_nm_grains_W_per_m_K": 3.4, "conductivity_by_axis_within_one_100_nm_grain_W_per_m_K": {"a": 2.9, "b": 2.9, "c": 4.6}, "frequency_below_which_heat_is_carried_in_100_nm_grains_cm-1": {"50%": 90, "90%": 405}, "percent_of_heat_by_the_lowest_three_branches_in_100_nm_grains": 51, "lattice_thermal_diffusivity_mm2_per_s": 2.1, "isochoric_heat_capacity_MJ_per_m3_K": 2.4, "heat_carriers": {"median_free_path_nm": 34, "median_speed_km_per_s": 3.7, "median_lifetime_ps": 6.5, "percent_of_heat_capacity_that_carries_half_the_heat": 0.4}, "frequency_below_which_heat_is_carried_cm-1": {"50%": 64, "90%": 292}, "percent_of_heat_by_frequency_cm-1": {"0 to 50": 40, "50 to 100": 31, "100 to 150": 9, "150 to 200": 4, "200 to 250": 3, "250 to 300": 3, "300 to 350": 1, "350 to 400": 2, "400 to 450": 2, "over 450": 4}, "percent_of_heat_by_branch": {"1": 24, "2": 29, "3": 12, "4": 10, "5": 2, "6": 2, "7 to 48": 20}, "modes_that_carry_the_most_heat": [{"branch": 2, "at": "q = (1/9, 0, 0)", "equivalent_wavevectors": 4, "frequency_cm-1": 34, "speed_km_per_s": 4.8, "lifetime_ps": 57, "percent_of_heat": 8.4}, {"branch": 1, "at": "q = (1/9, 0, 0)", "equivalent_wavevectors": 4, "frequency_cm-1": 26, "speed_km_per_s": 3.7, "lifetime_ps": 60, "percent_of_heat": 5.3}, {"branch": 2, "at": "q = (1/9, 0, 1/7)", "equivalent_wavevectors": 8, "frequency_cm-1": 42, "speed_km_per_s": 4.3, "lifetime_ps": 25, "percent_of_heat": 5.1}, {"branch": 1, "at": "q = (0, 0, 1/7)", "equivalent_wavevectors": 2, "frequency_cm-1": 33, "speed_km_per_s": 5.0, "lifetime_ps": 65, "percent_of_heat": 4.9}, {"branch": 2, "at": "q = (0, 0, 1/7)", "equivalent_wavevectors": 2, "frequency_cm-1": 36, "speed_km_per_s": 5.1, "lifetime_ps": 60, "percent_of_heat": 4.8}, {"branch": 4, "at": "q = (1/9, 0, 1/7)", "equivalent_wavevectors": 8, "frequency_cm-1": 78, "speed_km_per_s": 7.3, "lifetime_ps": 6.3, "percent_of_heat": 3.6}, {"branch": 1, "at": "q = (1/9, 1/9, 1/7)", "equivalent_wavevectors": 8, "frequency_cm-1": 41, "speed_km_per_s": 3.6, "lifetime_ps": 24, "percent_of_heat": 3.0}, {"branch": 3, "at": "q = (1/9, 1/9, 0)", "equivalent_wavevectors": 4, "frequency_cm-1": 65, "speed_km_per_s": 6.2, "lifetime_ps": 12, "percent_of_heat": 2.6}], "heat_capacity_weighted_anharmonic_linewidth_percent_of_frequency": 3.2, "cubic_forces_at_classical_thermal_displacements_percent_of_harmonic": 16, "four_phonon_percent_of_heat_carrying_phonons_scattering": 13, "tunnelling_percent_of_conductivity": 14}, "structure": {"cell": {"a": 5.308, "c": 7.055}, "sites": [["Na", "4a", 0.2069, 0.2069, 0], ["Al", "4a", 0.8092, 0.8092, 0], ["O", "8b", 0.1336, 0.7702, 0.9523]], "relaxed_in": "r²SCAN", "starting_structure": "a calculated one from the Materials Cloud three-dimensional crystals database, as copied in the data set Massive Atomic Diversity"}, "ground_state": {"method": "r²SCAN", "program": "dft", "energy_above_hull_meV_per_atom": 0, "magnetic_order": "none"}, "notes_on_the_results": {"notes": ["The conductivity would be 16% higher without four-phonon scattering, and 1% lower in the relaxation-time approximation.", "Our own correction for the longest sound waves, which phono3py's mesh samples poorly, gives 16% of the conductivity.", "The grains' walls are taken to scatter every phonon. The conductivity in grains includes 0.69 W/(m K) of tunnelling, which was calculated again with the walls' scattering added to the modes' widths. The values by axis within one grain include tunnelling.", "Tunnelling isn't calculated again for the mean values without four-phonon scattering and with one isotope of each element, but is held at 0.69 W/(m K).", "By the fitted force constants, the lowest optical mode at Γ is 60 cm⁻¹, moving the atoms mostly perpendicular to c, with 71% of its kinetic energy on Na and 22% on O; and the lowest mode of the waves that double the cell, at M, is 33 cm⁻¹, moving the atoms mostly perpendicular to c, with 54% of its kinetic energy on Na and 37% on O. Under 40 cm⁻¹ the fit can be off by tens of cm⁻¹, and can hide a weak instability. A mode can be low because its atoms are heavy, so these shares needn't show which atom is held most loosely.", "A separate calculation of its harmonic spectrum, by frozen waves, found no imaginary mode at its own wavevectors."]}, "run_times": {"this_property": ["Drawing of randomly displaced supercells: 2 s on 4 vCPUs (AMD EPYC).", "r²SCAN single point, 58 runs: from 5 s (80 atoms, 4 k-points) to 20 s (80 atoms, 6 k-points) on 16 vCPUs, summing to 9.8 min.", "r²SCAN single point, 32 runs: from 12 s (48 atoms, 6 k-points) to 33 s (80 atoms, 3 k-points) on 4 vCPUs (Intel Xeon), summing to 11 min.", "r²SCAN DFPT permittivity and Born charges with their ground state (16 atoms, 54 k-points, further k-points of its own for the field's response): 11 s on 16 vCPUs (Intel Xeon).", "phono3py and FourPhonon, phonon Boltzmann transport with three-phonon scattering and randomly sampled four-phonon processes, after a fit of force constants to given forces (16 atoms, 567 three-phonon q-points): 4.5 min on 16 vCPUs (AMD EPYC).", "Together these used 4.6 vCPU-hours."]}}